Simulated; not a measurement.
{"formula": "Rb3NaW2O8", "space_group": "P-3m1", "property": "lattice thermal conductivity", "of": {"temperature_K": 300}, "method": {"name": "the phonons' Boltzmann equation by relaxation times, with three-phonon and isotope scattering, and wave-like tunnelling between branches, on forces from r²SCAN", "program": "The DFT code and phono3py 4.13, with our own scripts for the force constants", "known_error": "In our tests near 300 K, some in PBEsol, crystals that were too anharmonic for this method or had imaginary modes came out at 0.3 to 4 times the measured value."}, "notes": ["The crystal is taken as perfectly ordered, and any mixing of its elements on one kind of site, as in a solid solution, would usually lower the conductivity, and greatly if their masses differ widely.", "An element's sites are numbered in the order in which the structure lists them.", "The values leave out spin–orbit coupling.", "The remaining notes are on the crystal's structure and ground state.", "In a wide-gap oxide of Ti, V, Nb, Ta, Mo or W, the gap in r²SCAN is typically 0 to 15% below the measured edge of absorption, by our tests."], "caution": "Some of these results are doubtful; see the notes after them.", "structure": {"cell": {"a": 6.148, "c": 7.902}, "sites": [["Rb", "1a", 0, 0, 0], ["Rb", "2d", "1/3", "2/3", 0.3422], ["Na", "1b", 0, 0, 0.5], ["W", "2d", "1/3", "2/3", 0.7778], ["O", "2d", "1/3", "2/3", 0.0018], ["O", "6i", 0.1771, 0.8229, 0.6958]], "relaxed_in": "r²SCAN", "starting_structure": "a calculated one from the Materials Project"}, "values": {"conductivity_W_per_m_K": null}, "ground_state": {"method": "r²SCAN", "program": "dft", "energy_above_hull_meV_per_atom": 1, "magnetic_order": "none"}, "notes_on_the_results": {"notes": ["The conductivity isn't settled, since the fitted force constants give imaginary phonons, among them one of 14i cm⁻¹ at A (in the Brillouin zone of P-3m1), moving the atoms mostly perpendicular to c, with 50% of its kinetic energy on O (30% on O2 and 20% on O1) and 46% on Rb (43% on Rb1), so the crystal may be unstable at 0 K in this method, though the error from the fit or the k-points can be as large in a soft mode.", "With the imaginary modes simply left out, phono3py gives 0.57 W/(m K) at 300 K, as a mean over directions, with principal values from 0.51 to 0.71. That is by relaxation times and tunnelling, and without four-phonon scattering. It may be far off, and counts as no value. In our test in DFT, five real crystals with modes of up to 110i cm⁻¹ came out at 0.3 to 1.9 times their measured conductivities.", "Its harmonic spectrum, by frozen waves, leaves it unsettled whether any mode is imaginary. The lowest came out at 13i cm⁻¹ at A."]}, "run_times": {"this_property": ["Drawing of randomly displaced supercells: 1 s on 4 vCPUs (Intel Xeon).", "r²SCAN single point, 38 runs: from 8 s (70 atoms, 4 k-points) to 17 s (70 atoms, 2×2×2 k-mesh) on 16 vCPUs (AMD EPYC), summing to 7.1 min.", "r²SCAN single point, 52 runs: from 13 s (42 atoms, 4 k-points) to 31 s (42 atoms, 2×2×2 k-mesh) on 4 vCPUs (AMD EPYC), summing to 19 min.", "r²SCAN DFPT permittivity and Born charges with their ground state (14 atoms, 36 k-points, further k-points of its own for the field's response): 11 s on 16 vCPUs (AMD EPYC).", "phono3py, harmonic phonons, after a fit of force constants to given forces (14 atoms, 567 q-points): 41 s on 16 vCPUs (AMD EPYC).", "phono3py, phonon Boltzmann transport by relaxation times with three-phonon scattering, after a fit of force constants to given forces (14 atoms, 567 q-points): 1.9 min on 16 vCPUs (AMD EPYC).", "Together these used 3.9 vCPU-hours."]}}